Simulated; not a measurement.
{"formula": "PdCu3Ga3", "space_group": "P6_3/m", "property": "plasma frequency and Fermi velocity", "method": {"name": "r²SCAN", "program": "The DFT code and BoltzTraP2 26.3.1", "known_error": "In our tests on 28 metals, its plasma frequencies missed the measured ones by 13% in the median and were mostly too high, most of all in the magnets Fe and FeSn, at 1.7 and 2.6 times the measured."}, "notes": ["BoltzTraP2 interpolated the bands from 348 irreducible k-points. The sums over the Fermi surface are at 300 K, without spin–orbit coupling. The plasma frequency is Drude's, unscreened. All electrons are taken to have one mean free path λ, which isn't calculated. Correlations that make electrons heavier are left out."], "values": {"plasma_frequency_eV": 6.36, "rms_fermi_velocity_1e5_m_per_s": 9.53, "resistivity_times_mean_free_path_1e-16_ohm_m2": 11.9, "lowest_plasma_frequency_eV": 5.67, "highest_plasma_frequency_eV": 7.54, "resistivity_times_mean_free_path_along_best_axis_1e-16_ohm_m2": 8.75, "resistivity_times_mean_free_path_along_worst_axis_1e-16_ohm_m2": 14.5}, "structure": {"cell": {"a": 7.229, "c": 4.166}, "sites": [["Pd", "2c", "1/3", "2/3", 0.25], ["Cu", "6h", 0.0456, 0.2251, 0.25], ["Ga", "6h", 0.4444, 0.3597, 0.25]], "relaxed_in": "r²SCAN", "starting_structure": "a calculated one from the Alexandria database"}, "ground_state": {"method": "r²SCAN", "program": "dft", "energy_above_hull_meV_per_atom": 61, "magnetic_order": "none"}, "notes_on_the_results": {"notes": ["The plasma frequency is 5.67 eV in the ab plane and 7.54 along c, with a root mean square of 6.36. On their own k-mesh, these sums have 0.23 states per eV and atom at the Fermi level.", "The resistivity times λ is 14.5 × 10⁻¹⁶ Ω m² in the ab plane and 8.75 along c, with a harmonic mean of 11.9."]}, "run_times": {"this_property": ["r²SCAN single point with band energies, 5 runs (14 atoms, 360 k-points): from 16 s (bands at 135 k-points) to 40 s (bands at 320 k-points) on 16 vCPUs, summing to 2.2 min.", "BoltzTraP2, band interpolation and Boltzmann transport, 3 runs (14 atoms): from 7 s (7 bands, 135 irreducible k-points) to 9 s (7 bands, 348 irreducible k-points) on 4 vCPUs (AMD EPYC), summing to 24 s.", "Together these used 37 vCPU-minutes."]}}